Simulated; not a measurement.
{"formula": "KTlSiTe2Se", "space_group": "C2/m", "property": "electric field gradients and quadrupole couplings", "method": {"name": "r²SCAN+rVV10", "program": "dft", "known_error": "In our tests on 74 crystals, 83 quadrupole couplings of various elements lay typically 10% from the measured ones, and within 25% four times in five, though small ones can be far off."}, "notes": ["The gradients are for atoms at rest. Vzz is the tensor's principal value of largest size. A coupling is the size of eQVzz/h, for the isotope's tabulated quadrupole moment Q (Stone, IAEA, INDC(NDS)-0833, 2021). A site's number counts its element's sites in the structure's order.", "Spin–orbit coupling is left out, which can move the gradients at and beside Tl and Te. In our tests it moved some heavy elements' by next to nothing, and Bi's in Bi₂Se₃ by over half.", "We haven't compared a gradient at Tl with measurement, so the known error doesn't cover it.", "The remaining notes are on the crystal's structure and ground state.", "The gap in r²SCAN+rVV10 is typically 20 to 30% too narrow, by our tests."], "caution": "Some of these results are doubtful; see the notes after them.", "values": {"sites": {"K": {"Vzz_1e21_V_per_m2": 1.24, "asymmetry": 0.21, "Vzz_axis": "at 55° to its shortest bond (to Se)", "isotope": "39K", "quadrupole_coupling_size_MHz": 1.81, "highest_NQR_line_MHz": 0.91}, "Tl": {"Vzz_1e21_V_per_m2": 17.9, "asymmetry": 0.99}, "Si": {"Vzz_1e21_V_per_m2": -1.72, "asymmetry": 0.88}, "Te1": {"Vzz_1e21_V_per_m2": -46.1, "asymmetry": 0.63}, "Te2": {"Vzz_1e21_V_per_m2": 46.2, "asymmetry": 0.38}, "Se": {"Vzz_1e21_V_per_m2": 24.6, "asymmetry": 0.05}}}, "structure": {"cell": {"a": 13.53, "b": 7.279, "c": 9.693, "beta": 121.59}, "sites": [["K", "4i", 0.176, 0, 0.8098], ["Tl", "4i", 0.384, 0, 0.6061], ["Si", "4i", 0.1189, 0, 0.1954], ["Te", "4g", 0, 0.2585, 0], ["Te", "4i", 0.318, 0, 0.2409], ["Se", "4i", 0.112, 0, 0.4201]], "relaxed_in": "r²SCAN+rVV10", "starting_structure": "a calculated one from the Open Quantum Materials Database"}, "ground_state": {"method": "r²SCAN+rVV10", "program": "dft", "energy_above_hull_meV_per_atom": 40, "magnetic_order": "none"}, "notes_on_the_results": {"notes": ["Where the asymmetry is near 1, Vzz's sign and axis say little."]}, "run_times": {"this_property": ["r²SCAN+rVV10 single point with electric field gradients (12 atoms, 100 k-points): 12 s on 16 vCPUs (Intel Xeon)."]}}